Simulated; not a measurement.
{"fragment": "SiF3CH3", "formula": "SiCH3F3", "face": "Mo₃Si(110)", "about": "Part of a network of reactions for the thermal atomic layer deposition of Mo3Si on itself. The slab was cut from the crystal at rev-vdW-DF2's lattice (a = 4.891 Å), and is 6.7 Å thick, with its lowest 44% of atoms held and Si outermost. In rev-vdW-DF2 it had the lowest surface energy of 15 endings of 5 low-index faces that aren't polar, each in its smallest cell, at chemical potentials midway between those of the film's equilibria with its two neighbouring solids. In rev-vdW-DF2's tests of this slab with Cl, CO and an adatom, a finer k-mesh than the energies' moved an energy of adsorption by up to 0.008 eV (0.5%), a wider cell (where the site was the same) by 0.005 eV (0.3%), and more held layers by 0.05 eV (3.1%), where the percentages are of those energies' mean size.", "method": "Plane-wave PAW DFT. rev-vdW-DF2 made the structures and vibrations, from starts that learned potentials proposed, and r²SCAN+rVV10, optB88-vdW and RPBE are single points on those structures. optB88-vdW is close kin to rev-vdW-DF2, so their agreement shows little, and RPBE has no dispersion, so it binds large fragments too weakly. A star marks what is adsorbed. Each fragment is alone in its cell on a clean face, where a film that grows is crowded and rough. Energies are electronic, with no zero-point energy unless they say so. The slab is Mo48Si24, with its lowest 32 atoms held, in a cell of 1.35 nm² by 25 Å, with a dipole correction. Its k-mesh is 2×2 shifted for structures and 3×3 shifted for energies, which are extrapolated from a Gaussian smearing of 0.2 eV. Each energy had a search for lower electronic states. rev-vdW-DF2's also tested for a magnet, and the other methods have spin only where it found one. Free molecules and solids were relaxed in rev-vdW-DF2 too, in cells and meshes of their own, and each method has one cutoff for them and the slab. Atoms count as bonded within 1.22 times the sum of their covalent radii plus 0.1 Å, and hollows of different stacking aren't told apart. Wavenumbers are with the slab held still, so by the reduced mass the stretch of a bond to one of its atoms is too low, by up to about half where that atom is much the lighter.", "search": "The learned potential PET-MAD relaxed 112 starts, which were made by bringing the free molecule down onto the face, so a form that lies behind a barrier isn't among them. It then tried 96 changes to the lowest. Another learned potential relaxed 144 more starts. DFT relaxed 5 of the proposed structures.", "known_errors": ["Against 9 binding energies of H, O and small molecules on Ru, Rh and Ir, derived from measurements, the mean absolute error was 0.33 eV (29% of the mean size) in rev-vdW-DF2, 0.49 (43%) in r²SCAN+rVV10, 0.33 (29%) in optB88-vdW and 0.29 (25%) in RPBE. In rev-vdW-DF2, all of them were too strong. RPBE's error is mostly that of NH₃ and two alkanes, which it binds too weakly or not at all. In rev-vdW-DF2, 7 differences between them of over 0.2 eV (0.61 on average) were 25% off, and 100% had the right sign. So rev-vdW-DF2 missed our pass mark (0.2 eV and 25%, with differences under 50% off and 85% right in sign). Trends between faces are barely tested. No measured case had a halogen, a precursor or a large ligand, or was on Mo or a compound.", "A random 75 early fragments were searched again, about three times as hard and from another seed. In rev-vdW-DF2 that found a state over 0.1 eV lower (3% of a mean formation energy) in 6 of them, by at most 0.8 eV. The larger ones among them had had about 50 to 65 starts on PET-MAD, where later ones have 112."], "adsorption_energy_eV": {"reaction": "SiF3CH3(g) → SiF3CH3*", "rev-vdW-DF2": -0.32, "r²SCAN+rVV10": -0.38, "optB88-vdW": -0.41, "RPBE": 0.15, "range": "0.56 eV, 178% of their mean size (0.09 eV without RPBE)", "signs": "differ, but only by RPBE's"}, "formation_energy_eV": {"reaction": "CH4(g) + SiH4(g) + 3 HF(g) → SiF3CH3* + 4 H2(g)", "rev-vdW-DF2": -4.18, "r²SCAN+rVV10": -4.5, "optB88-vdW": -4.43, "RPBE": -3.22, "range": "1.28 eV, 31% of their mean size (0.32 eV without RPBE)", "signs": "agree"}, "desorption": {"about": "Whole, by detailed balance with an ideal gas, assuming that every collision sticks with no barrier, on 15 sites a nm². It may react sooner. The adsorbate's atoms vibrate harmonically on a rigid slab, with imaginary modes and those under 50 cm⁻¹ raised to that, which understates the entropy of what is loosely bound.", "°C": [200, 300, 400], "rev-vdW-DF2_zero_point_change_on_adsorbing_eV": 0.01, "free_energy_of_adsorption_at_10_Pa_eV": {"rev-vdW-DF2": [0.82, 1.05, 1.27], "r²SCAN+rVV10": [0.76, 0.98, 1.2], "optB88-vdW": [0.73, 0.96, 1.18]}, "log10_rate_constant_per_s": {"rev-vdW-DF2": [12.7, 13.1, 13.3], "r²SCAN+rVV10": [12.0, 12.5, 12.8], "optB88-vdW": [11.7, 12.3, 12.6], "range": [1.0, 0.8, 0.7]}, "unbound_at_this_structure_or_too_weakly_bound_for_a_rate_in": ["RPBE"]}, "in_rev-vdW-DF2": {"bonded": "no bond to the slab", "bonds_to_the_slab_Å": "none, and the nearest contact is 3.06 Å", "own_bonds_Å": {"C1–H2": 1.1, "C1–H3": 1.1, "C1–H4": 1.1, "C1–Si5": 1.83, "Si5–F6": 1.59, "Si5–F7": 1.59, "Si5–F8": 1.6}, "bader_charge_e": -0.07, "bader_charges_e": {"C1": -0.78, "H2": 0.04, "H3": 0.04, "H4": 0.04, "Si5": 3.17, "F6": -0.86, "F7": -0.84, "F8": -0.87}, "work_function_eV": {"clean": 4.7, "with_it": 4.64}, "largest_move_of_a_slab_atom_Å": 0.02, "wavenumbers_cm-1": "15i 16 28 40 44 60 153 210 213 307 314 362 666 768 771 856 911 939 1260 1397 1399 2946 3020 3035", "poses_and_their_eV_above_it_on_the_structures_mesh": [["no bond to the slab", 0.0], ["no bond to the slab", 0.03]], "structure_Å": "C1 0.00 0.00 3.27; H2 0.34 0.16 2.24; H3 0.25 -1.03 3.56; H4 0.54 0.69 3.93; Si5 -1.81 0.29 3.39; F6 -2.22 1.76 2.95; F7 -2.35 0.07 4.87; F8 -2.64 -0.71 2.46"}, "run_times": ["a search for a fragment's poses with the learned potential PET-MAD (80 atoms): 849 s on 16 vCPUs (AMD EPYC).", "relaxations with a learned potential, and not DFT (80 atoms): 18 s on one shared H100.", "rev-vdW-DF2 relaxation of a slab, 6 runs (72 to 80 atoms): 31 to 379 s each on 16 vCPUs (AMD EPYC).", "rev-vdW-DF2 single point on a slab, with a search for lower electronic states, 3 runs (72 to 80 atoms): 15 to 424 s each on 16 vCPUs (AMD EPYC).", "r²SCAN+rVV10 single point on a slab, with a search for lower electronic states, 2 runs (72 to 80 atoms): 108 to 278 s each on 16 vCPUs (AMD EPYC).", "optB88-vdW single point on a slab, with a search for lower electronic states, 2 runs (72 to 80 atoms): 43 to 103 s each on 16 vCPUs (AMD EPYC).", "RPBE single point on a slab, with a search for lower electronic states, 2 runs (72 to 80 atoms): 35 to 88 s each on 16 vCPUs (AMD EPYC).", "rev-vdW-DF2 force constants of an adsorbate by finite differences in the DFT code, 2 runs (80 atoms): 509 to 597 s each on 16 vCPUs (AMD EPYC, Intel Xeon)."]}